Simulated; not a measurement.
{"formula": "NbRuRhSn", "space_group": "I-4m2", "property": "optical response and colour of a metal", "method": {"name": "r²SCAN", "program": "dft", "known_error": "In our tests on 21 metals, its reflectance near 633 nm missed the measured one by 4 percentage points in the median, but by 19 to 28 in copper, TiN and AuAl₂, and in an earlier test by 38 in VN."}, "notes": ["The spectrum is that of independent particles, without local fields or spin–orbit coupling. The free electrons' damping isn't calculated, but taken as 0.1 eV. The transitions between bands are smeared by 0.1 eV, and their lifetimes, which would smooth peaks and dips, are left out.", "A reflectance is a flat surface's at normal incidence, and the colour is that of its mirror reflection in daylight. They and ε are means over polarisations. The film is free-standing and has that mean ε, and the sunlight is AM1.5G. The sphere is far smaller than the wavelength, and a value for a range is a mean over photon energy. The dip is the lowest clear local minimum from 390 to 750 nm, and its place is only rough.", "The lowest plasmon is taken as the first energy at which ε₁ rises through zero with an ε₂ under 2, or under 5 if that zero is sharp. The strongest peak of energy loss can lie far higher. Over 8 eV ε₁ often grazes zero, so the plasmon can be many eV wide, and another zero could have counted. Its energy hasn't been tested against measurement."], "structure": {"cell": {"a": 4.17, "c": 7.396}, "sites": [["Nb", "2a", 0, 0, 0], ["Ru", "2c", 0, 0.5, 0.25], ["Rh", "2d", 0, 0.5, 0.75], ["Sn", "2b", 0, 0, 0.5]], "relaxed_in": "r²SCAN", "starting_structure": "a calculated one from the Alexandria database"}, "values": {"unscreened_plasma_energy_of_free_electrons_eV": 2.73, "least_unscreened_plasma_energy_over_polarisations_eV": 2.03, "polarisation_of_plasmon_and_onset": "along c", "lowest_plasmon_eV": 20.92, "interband_onset_eV": null, "reflectance_percent": {"450 nm": 57, "550 nm": 55, "633 nm": 55, "650 nm": 54}, "permittivity_at_633_nm": {"ε1": 17, "ε2": 28}, "dip_in_reflectance": {"wavelength_nm": 740, "reflectance_percent": 52}, "interband_ε2": {"0.5 eV": 45, "0.75 eV": 30, "1 eV": 21, "1.25 eV": 29, "1.5 eV": 26, "2 eV": 28, "3 eV": 27, "5 eV": 11}, "colour_CIELAB": {"L*": 79, "a*": 0, "b*": -3, "C*": 3}, "sunlight_absorbed_by_an_opaque_piece_percent": 45, "daylight_through_a_10_nm_film_percent": 14, "width_of_hyperbolic_range_eV": 0.0, "absorption_of_a_small_sphere_in_water_um2_per_um3": {"400 to 700 nm": 7.4, "700 to 1350 nm": 3.1}, "mean_interband_ε2_from_800_to_2500_nm": 29}, "ground_state": {"method": "r²SCAN", "program": "dft", "energy_above_hull_meV_per_atom": 41, "magnetic_order": "none"}, "notes_on_the_results": {"notes": ["The free electrons' plasma energy is 2.73 eV (2.0 across c and 3.7 along c). The plasmon is given for light polarised along c, where the crystal conducts best. That polarisation's ε₁ first rises through zero at 0.92 eV, but with an ε₂ of 27 that is too damped to count as a plasmon. The lowest zero that is sharp, or has little loss, is the plasmon at 20.92 eV.", "Up to 8 eV, the mean ε₂ of the transitions between bands has local peaks of 46 at 0.5 eV, 29 at 1.3 eV and 32 at 2.6 eV. For light polarised along c, the ε₂ of the transitions between bands is already over 1 at 0.3 eV, the lowest energy that is looked at, so no onset is given. A clear window, in which it stays under 1 just above the plasmon, is looked for only where the plasmon lies under 5 eV.", "At 633 nm, depending on the polarisation, it reflects 55% across c and 53% along c, a contrast of 2 points.", "The absorption of a small sphere of it in water has no strong, clear peak between 0.5 and 5 eV, but rises to 48 μm² per μm³ by 5 eV. The sphere's plasmon needs ε₁ near −3.5 and a small ε₂.", "From 0.3 eV, the lowest energy that is looked at, to 0.92 eV, ε₁ is negative for one polarisation and positive for another. But to count as hyperbolic it has to be larger in size than ε₂ in both, and no such range is 0.05 eV wide. Within that stretch it comes nearest at 0.68 eV, where ε is 26 + 27i across c and −18 + 55i along c."]}, "run_times": {"this_property": ["r²SCAN single point with independent-particle optics (4 atoms, 972 k-points, 486-point k-mesh for the optics, 66 bands, k·p interpolation between the k-points): 33 s on 4 vCPUs (AMD EPYC)."]}}